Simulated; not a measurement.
{"formula": "Zr3Al2O", "space_group": "P4_132", "property": "vacancy", "of": {"defect": "Al vacancy", "charge": 0}, "method": {"name": "r²SCAN supercell, relaxed in a fixed cell", "program": "dft", "known_error": "In 25 pure metals the vacancy's energy was 0.3 eV from the measured one on average and up to 1.1 eV off; no alloy or metallic compound was checked, and of magnetic compounds only two oxides, whose O vacancies were 0.3 and 0.9 eV too high."}, "notes": ["It is in a supercell of 48 atoms that repeats every 10.4 Å.", "In the compound the chemical potential of Al is at most its element's, and wherever it is lower, the vacancy costs less by as much."], "caution": "Some of these results are doubtful; see the notes after them.", "structure": {"cell": {"a": 7.368}, "sites": [["Zr", "12d", 0.125, 0.2055, 0.4555], ["Al", "8c", 0.0721, 0.0721, 0.0721], ["O", "4a", 0.375, 0.375, 0.375]], "relaxed_in": "r²SCAN", "starting_structure": "a calculated one from the Alexandria database"}, "values": {"formation_energy_with_its_atom_put_in_its_element_eV": 3.39, "the_same_with_no_atom_moved_eV": 3.47, "element_as": "fcc Al (space group Fm-3m)", "change_of_net_moment_muB": null}, "ground_state": {"method": "r²SCAN", "program": "dft", "energy_above_hull_meV_per_atom": 4, "magnetic_order": "none"}, "notes_on_the_results": {"notes": ["Relaxing moves the nearest atoms: 3 Al by 0.05 Å inwards on average; 9 Zr by 0.03 Å outwards on average.", "A learned potential (PET-OMat) gave DFT its first guess, and found no other low minimum by pushing the atoms around this vacancy.", "It came out with a moment of 1.0 μB, which isn't settled, since r²SCAN gives false moments to some non-magnetic metals."]}, "run_times": {"this_property": ["The learned potential PET-OMat, relaxations of a supercell with a vacancy (47 atoms, 1 defect position): 16 s on 16 vCPUs (AMD EPYC).", "r²SCAN relaxation in a fixed cell, 3 runs (3×3×3 k-mesh): from 78 s (48 atoms, 4 steps) to 3.1 min (47 atoms, spin-polarised, 3 steps) on 16 vCPUs (AMD EPYC), summing to 5.8 min.", "r²SCAN single point, 5 runs: from 13 s (24 atoms, 432 k-points) to 7.5 min (47 atoms, 6×6×6 k-mesh, spin-polarised) on 16 vCPUs, summing to 11 min.", "r²SCAN single point (24 atoms, 54 k-points): 19 s on 4 vCPUs (Intel Xeon).", "Together these used 4.6 vCPU-hours.", "Its runs, timed or not, include those on the perfect crystal, but not any shared ones behind its element's energy."]}}